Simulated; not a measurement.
{"formula": "CrB", "space_group": "Cmcm", "property": "magnetic order and moments", "units": {"net spin moment": "μB per formula unit", "spin moment of Cr": "μB"}, "notes": ["An atom's calculated moment is the spin within a sphere whose radius is about 0.4 of its shortest bond. That isn't what is measured: in an ionic crystal it leaves out part of the ion's spin, a tenth in one test. So no difference from a measured moment is worked out.", "The measured volume is a single paper's, mostly at room temperature, and other papers' can differ from it by 1 or 2%.", "A ground state's magnetic order is among collinear orders.", "A ground state's net spin moment is of the spins alone.", "A ground state's spin moment of Cr is of the spin within an atomic sphere.", "A hybrid's magnetic order is among a few collinear orders from r²SCAN's search.", "The starting structure is a measured one from the Crystallography Open Database, with 4 atoms in the primitive cell.", "Each ground state has the lowest of a few collinear magnetic orders, which needn't be the real crystal's.", "A method without structure_from relaxed the crystal itself. Its time sums all of its runs on this crystal, with any search of magnetic orders. A method with structure_from starts from that ground state, whose runs its time leaves out, and so does one with relaxed_again_from, which then relaxes the crystal by its own method. Runs on elements and free atoms, which many crystals share, are mostly left out too. Machines differ, so like runs' times can differ severalfold. K-points are counted before symmetry."], "calculated": {"the local density approximation": [{"method": "LDA", "program": "our DFT code", "values": {"magnetic order": "none", "net spin moment": 0.0, "spin moment of Cr": 0.0}, "volume_above_measured_percent": -7.1, "vCPU_hours": 0.2, "longest_run": "Our DFT code, LDA relaxation (4 atoms, 1,200 k-points, 7 steps): 9 s on 4 vCPUs (AMD EPYC)"}], "GGAs": [{"method": "AM05", "program": "VASP 6.6.1", "values": {"magnetic order": "none", "net spin moment": 0.0, "spin moment of Cr": 0.0}, "volume_above_measured_percent": -5.2}, {"method": "BLYP", "program": "our DFT code", "values": {"magnetic order": "none", "net spin moment": 0.0, "spin moment of Cr": 0.0}, "volume_above_measured_percent": 0.8, "vCPU_hours": 0.44, "longest_run": "Our DFT code, BLYP relaxation (8 atoms, 486 k-points, spin-polarised, 12 steps): 31 s on 16 vCPUs (AMD EPYC)"}, {"method": "PBE", "program": "VASP 6.6.1", "values": {"magnetic order": "none", "net spin moment": 0.0, "spin moment of Cr": 0.0}, "volume_above_measured_percent": -2.3}, {"method": "PBE", "program": "our DFT code", "values": {"magnetic order": "none", "net spin moment": 0.0, "spin moment of Cr": 0.0}, "volume_above_measured_percent": -2.4, "vCPU_hours": 0.23, "longest_run": "Our DFT code, PBE single point (8 atoms, 486 k-points, spin-polarised, light settings): 10 s on 4 vCPUs (AMD EPYC)"}, {"method": "PBEsol", "program": "our DFT code", "values": {"magnetic order": "none", "net spin moment": 0.0, "spin moment of Cr": 0.0}, "volume_above_measured_percent": -4.9, "vCPU_hours": 0.23, "longest_run": "Our DFT code, PBEsol relaxation (4 atoms, 6,912 k-points, 7 steps): 13 s on 16 vCPUs (AMD EPYC)"}, {"method": "PBEsol", "program": "VASP 6.6.1", "values": {"magnetic order": "none", "net spin moment": 0.0, "spin moment of Cr": 0.0}, "volume_above_measured_percent": -4.8}, {"method": "revPBE", "program": "our DFT code", "values": {"magnetic order": "none", "net spin moment": 0.0, "spin moment of Cr": 0.0}, "volume_above_measured_percent": -1.1, "vCPU_hours": 0.34, "longest_run": "Our DFT code, revPBE single point with band energies (4 atoms, 1,350 k-points, bands at 876 k-points): 15 s on 4 vCPUs (AMD EPYC)"}, {"method": "RPBE", "program": "our DFT code", "values": {"magnetic order": "none", "net spin moment": 0.0, "spin moment of Cr": 0.0}, "volume_above_measured_percent": -0.6, "vCPU_hours": 0.39, "longest_run": "Our DFT code, RPBE relaxation (8 atoms, 486 k-points, spin-polarised, 10 steps): 20 s on 16 vCPUs (Intel Xeon)"}], "GGAs with dispersion forces": [{"method": "BEEF-vdW", "program": "VASP 6.6.1", "values": {"magnetic order": "none", "net spin moment": 0.0, "spin moment of Cr": 0.0}, "volume_above_measured_percent": -2.0}, {"method": "optB86b-vdW", "program": "VASP 6.6.1", "values": {"magnetic order": "none", "net spin moment": 0.0, "spin moment of Cr": 0.0}, "volume_above_measured_percent": -3.2}, {"method": "optB88-vdW", "program": "VASP 6.6.1", "values": {"magnetic order": "none", "net spin moment": 0.0, "spin moment of Cr": 0.0}, "volume_above_measured_percent": -2.2}, {"method": "PBE+D3", "program": "our DFT code", "values": {"magnetic order": "none", "net spin moment": 0.0, "spin moment of Cr": 0.0}, "volume_above_measured_percent": -4.9, "vCPU_hours": 0.23, "longest_run": "Our DFT code, PBE+D3 relaxation (4 atoms, 1,200 k-points, 8 steps): 10 s on 4 vCPUs (AMD EPYC)"}, {"method": "rev-vdW-DF2", "program": "VASP 6.6.1", "values": {"magnetic order": "none", "net spin moment": 0.0, "spin moment of Cr": 0.0}, "volume_above_measured_percent": -3.3}, {"method": "revPBE+D3", "program": "our DFT code", "values": {"magnetic order": "none", "net spin moment": 0.0, "spin moment of Cr": 0.0}, "volume_above_measured_percent": -6.0, "vCPU_hours": 0.22, "longest_run": "Our DFT code, revPBE+D3 single point (8 atoms, 486 k-points, spin-polarised, light settings): 9 s on 4 vCPUs (AMD EPYC)"}, {"method": "rVV10", "program": "VASP 6.6.1", "values": {"magnetic order": "none", "net spin moment": 0.0, "spin moment of Cr": 0.0}, "volume_above_measured_percent": -1.5}, {"method": "vdW-DF-cx", "program": "VASP 6.6.1", "values": {"magnetic order": "none", "net spin moment": 0.0, "spin moment of Cr": 0.0}, "volume_above_measured_percent": -3.9}, {"method": "vdW-DF2", "program": "VASP 6.6.1", "values": {"magnetic order": "none", "net spin moment": 0.0, "spin moment of Cr": 0.0}, "volume_above_measured_percent": 1.7}, {"method": "vdW-DF3-opt2", "program": "VASP 6.6.1", "values": {"magnetic order": "none", "net spin moment": 0.0, "spin moment of Cr": 0.0}, "volume_above_measured_percent": -3.6}], "meta-GGAs": [{"method": "LAK", "program": "VASP 6.6.1", "qualified_as": {"net spin moment": "in its own antiferromagnetic order"}, "values": {"magnetic order": "antiferromagnetic", "net spin moment": 0.0, "spin moment of Cr": 1.17}, "volume_above_measured_percent": 0.7}, {"method": "MS2", "program": "VASP 6.6.1", "qualified_as": {"magnetic order": "undecided", "net spin moment": "in its own antiferromagnetic order"}, "notes": ["In our tests on magnetic metals, MS2's runs in VASP on one structure settled in states up to 0.17 eV per atom apart."], "values": {"magnetic order": "antiferromagnetic", "net spin moment": 0.0, "spin moment of Cr": 0.43}, "volume_above_measured_percent": -3.8}, {"method": "revTPSS", "program": "VASP 6.6.1", "values": {"magnetic order": "none", "net spin moment": 0.0, "spin moment of Cr": 0.0}, "volume_above_measured_percent": -4.5}, {"method": "r²SCAN", "program": "our DFT code", "qualified_as": {"net spin moment": "in its own antiferromagnetic order"}, "notes": ["In our tests r²SCAN made most magnetic metals' net moments too large, a few by over half. A weak moment can be several times too large, and even a large one may not be real."], "values": {"magnetic order": "antiferromagnetic", "net spin moment": 0.0, "spin moment of Cr": 0.59}, "volume_above_measured_percent": -3.3, "vCPU_hours": 1.1, "longest_run": "Our DFT code, r²SCAN relaxation (8 atoms, 486 k-points, spin-polarised, 9 steps): 35 s on 16 vCPUs (AMD EPYC)"}, {"method": "r²SCAN", "program": "VASP 6.6.1", "qualified_as": {"net spin moment": "in its own antiferromagnetic order"}, "notes": ["In our tests r²SCAN made most magnetic metals' net moments too large, a few by over half. A weak moment can be several times too large, and even a large one may not be real."], "values": {"magnetic order": "antiferromagnetic", "net spin moment": 0.0, "spin moment of Cr": 0.6}, "volume_above_measured_percent": -3.2}, {"method": "r²SCAN", "program": "ABINIT 10.8.3", "qualified_as": {"net spin moment": "in its own antiferromagnetic order"}, "notes": ["In our tests r²SCAN made most magnetic metals' net moments too large, a few by over half. A weak moment can be several times too large, and even a large one may not be real."], "values": {"magnetic order": "antiferromagnetic", "net spin moment": 0.0, "spin moment of Cr": 0.59}, "volume_above_measured_percent": -3.4}, {"method": "r²SCAN+D3", "program": "our DFT code", "qualified_as": {"net spin moment": "in its own antiferromagnetic order"}, "notes": ["In our tests, without D3, r²SCAN made most magnetic metals' net moments too large, a few by over half. A weak moment can be several times too large, and even a large one may not be real."], "values": {"magnetic order": "antiferromagnetic", "net spin moment": 0.0, "spin moment of Cr": 0.53}, "volume_above_measured_percent": -4.6, "vCPU_hours": 1.0, "longest_run": "Our DFT code, r²SCAN+D3 single point with band energies (8 atoms, 3,456 k-points, bands at 924 k-points, spin-polarised): 54 s on 16 vCPUs (AMD EPYC)"}, {"method": "r²SCAN+D4", "program": "our DFT code", "qualified_as": {"net spin moment": "in its own antiferromagnetic order"}, "notes": ["In our tests, without D4, r²SCAN made most magnetic metals' net moments too large, a few by over half. A weak moment can be several times too large, and even a large one may not be real."], "values": {"magnetic order": "antiferromagnetic", "net spin moment": 0.0, "spin moment of Cr": 0.54}, "volume_above_measured_percent": -4.3, "vCPU_hours": 0.91, "longest_run": "Our DFT code, r²SCAN+D4 single point with band energies (8 atoms, 3,456 k-points, bands at 924 k-points, spin-polarised): 24 s on 16 vCPUs (AMD EPYC)"}, {"method": "r²SCAN+rVV10", "program": "our DFT code", "qualified_as": {"net spin moment": "in its own antiferromagnetic order"}, "notes": ["In our tests, without rVV10, r²SCAN made most magnetic metals' net moments too large, a few by over half. A weak moment can be several times too large, and even a large one may not be real."], "values": {"magnetic order": "antiferromagnetic", "net spin moment": 0.0, "spin moment of Cr": 0.56}, "volume_above_measured_percent": -3.8, "vCPU_hours": 0.96, "longest_run": "Our DFT code, r²SCAN+rVV10 relaxation (8 atoms, 1,400 k-points, spin-polarised, 5 steps): 25 s on 16 vCPUs (AMD EPYC)"}, {"method": "r²SCAN-L", "program": "VASP 6.6.1", "values": {"magnetic order": "none", "net spin moment": 0.0, "spin moment of Cr": 0.0}, "volume_above_measured_percent": -3.0}, {"method": "SCAN", "program": "VASP 6.6.1", "qualified_as": {"net spin moment": "in its own antiferromagnetic order"}, "values": {"magnetic order": "antiferromagnetic", "net spin moment": 0.0, "spin moment of Cr": 0.63}, "volume_above_measured_percent": -3.7}], "hybrid functionals": [{"method": "B3LYP", "program": "our DFT code", "qualified_as": {"magnetic order": "its energy against the other sort of order wasn't established", "net spin moment": "in its own antiferromagnetic order"}, "values": {"magnetic order": "antiferromagnetic", "net spin moment": 0.0, "spin moment of Cr": 1.16}, "volume_above_measured_percent": -0.3, "vCPU_hours": 21, "longest_run": "Our DFT code, B3LYP single point (8 atoms, 384 k-points, spin-polarised): 32 min on 16 vCPUs (Intel Xeon)"}, {"method": "HSE06", "program": "our DFT code", "qualified_as": {"magnetic order": "its energy against the other sort of order wasn't established", "net spin moment": "in its own antiferromagnetic order"}, "values": {"magnetic order": "antiferromagnetic", "net spin moment": 0.0, "spin moment of Cr": 1.3}, "volume_above_measured_percent": -2.2, "vCPU_hours": 15, "longest_run": "Our DFT code, HSE06 relaxation (8 atoms, 384 k-points, spin-polarised, 5 steps): 18 min on 16 vCPUs (AMD EPYC)"}, {"method": "HSE06+D3", "program": "our DFT code", "qualified_as": {"magnetic order": "its energy against the other sort of order wasn't established", "net spin moment": "in its own antiferromagnetic order"}, "values": {"magnetic order": "antiferromagnetic", "net spin moment": 0.0, "spin moment of Cr": 1.16}, "volume_above_measured_percent": -5.7, "vCPU_hours": 17, "longest_run": "Our DFT code, HSE06+D3 relaxation (8 atoms, 384 k-points, spin-polarised, 5 steps): 26 min on 16 vCPUs (AMD EPYC)"}, {"method": "HSEsol", "program": "our DFT code", "qualified_as": {"magnetic order": "its energy against the other sort of order wasn't established", "net spin moment": "in its own antiferromagnetic order"}, "values": {"magnetic order": "antiferromagnetic", "net spin moment": 0.0, "spin moment of Cr": 1.15}, "volume_above_measured_percent": -4.7, "vCPU_hours": 16, "longest_run": "Our DFT code, HSEsol single point (8 atoms, 384 k-points, spin-polarised): 20 min on 16 vCPUs (AMD EPYC)"}, {"method": "PBE0", "program": "our DFT code", "qualified_as": {"magnetic order": "its energy against the other sort of order wasn't established"}, "values": {"magnetic order": "ferrimagnetic", "net spin moment": 0.08, "spin moment of Cr": 1.33}, "volume_above_measured_percent": -2.5, "vCPU_hours": 25, "longest_run": "Our DFT code, PBE0 relaxation (8 atoms, 384 k-points, spin-polarised, 8 steps): 37 min on 16 vCPUs (AMD EPYC)", "notes_on_the_results": {"notes": ["Its ground state is ferrimagnetic by opposed spins, unequal in size or number, on sites that are all alike in the starting structure."]}}, {"method": "r²SCAN0", "program": "our DFT code", "qualified_as": {"magnetic order": "its energy against the other sort of order wasn't established", "net spin moment": "in its own antiferromagnetic order"}, "values": {"magnetic order": "antiferromagnetic", "net spin moment": 0.0, "spin moment of Cr": 2.96}, "volume_above_measured_percent": 14.8, "vCPU_hours": 22, "longest_run": "Our DFT code, r²SCAN0 relaxation (8 atoms, 384 k-points, spin-polarised, 11 steps): 30 min on 16 vCPUs (AMD EPYC)"}, {"method": "r²SCANh", "program": "our DFT code", "qualified_as": {"magnetic order": "its energy against the other sort of order wasn't established", "net spin moment": "in its own antiferromagnetic order"}, "values": {"magnetic order": "antiferromagnetic", "net spin moment": 0.0, "spin moment of Cr": 1.07}, "volume_above_measured_percent": -2.9, "vCPU_hours": 12, "longest_run": "Our DFT code, r²SCANh relaxation (8 atoms, 384 k-points, spin-polarised, 5 steps): 16 min on 16 vCPUs (AMD EPYC)"}]}, "without_a_value": [{"methods": ["PBE+U in our DFT code"], "why": "Our set-up doesn't run it: PBE+U's Hubbard U and elements' energies were fitted to oxides, and don't hold in an alloy."}, {"methods": ["OFR2 in VASP"], "why": "Our set-up doesn't run it."}]}